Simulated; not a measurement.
{"what": "The passage of one He atom from the gas through monolayer 1H-MoS₂ with two neighbouring S vacancies in the upper face.", "series": ["Gases through monolayer 1H-MoS₂ with two neighbouring S vacancies in the upper face (the gas changes)", "He through openings in monolayer 1H-MoS₂ (the opening changes)"], "method": "Plane-wave PAW DFT in VASP 6.6.1, with Gaussian smearing of 0.01 eV, and a correction of the energy for the cell's dipole. Structures, and every value that names no other method, are from r²SCAN+rVV10 on Γ alone, at its own lattice constant. Structures, paths and vibrations are on quicker settings (450 eV, coarser grids and softer datasets), and the values under energies are single points at 500 eV. At each minimum and top the next lower total moment was tried too. So was the next higher, if the free guest and the empty sheet have that much, if moments were opposed, or if the gap for turning a spin was under 1.2 eV. Where a low-lying state had two or more unpaired electrons on separate atoms, one start with those opposed was tried as well. The values of HSE06+D3(BJ), rev-vdW-DF2, RPBE+D3(0) are single points at those structures, from r²SCAN+rVV10's lowest spin state and any of another total within 0.4 eV, and not their own minima or saddles. HSE06's coarse exchange grid moves a helium atom's energy with its place, so each of its values counts from the lone atom at that same place. D3 is added by the library dftd3, with no three-body term. Each value under energies includes the change that r²SCAN+rVV10 gave on a shifted 2×2 k-mesh. The periodic cell is neutral, with one guest, and the sheet free-standing, with no substrate or field. Spin is collinear, with no spin–orbit coupling. Energies are static, with no zero-point or thermal terms, except where they say so.", "search": "The learned potential PET-MAD-S 1.6 proposed the structures. It relaxed the gas from 36 random places and turns within the sheet, each at a fixed height and within 1.9 Å of the defect's middle, and from ten above it. From 6 of the lowest of those in which the gas and the sheet stayed whole, it pulled the gas out to both sides, which gave 6 whole ways through. r²SCAN+rVV10 followed the lowest 2 unlike ones from end to end, by our own optimiser: each image was relaxed across the path, with a spring to its proposed place, and the saddles of any highest humps were then converged with no spring. A saddle's order was tested only in the gas's own vibrations. Minima were relaxed in r²SCAN+rVV10 with every atom free and the cell fixed. No way was tried on which the gas comes out in pieces or changes atoms with the sheet, and reactions weren't searched for, so a lower route or minimum may exist.", "lab_check": "This kind missed four of its five marks against measurements, in r²SCAN+rVV10, one of them only for want of two rates. The barriers out of bilayer silica's cage for Ar, Kr and Xe are 1% under, 11% over and 22% over those that we infer from release temperatures on Ru (Zhong et al., Adv. Funct. Mater. 29, 1806583), so their rise from Ar to Xe is 57% too steep. Ten wells on graphene are 19% deeper in all than values scaled from graphite's, and neon's twice as deep. Three wells' heights are within 4%. Of twelve measured limits on rates through perfect sheets, ten are met, and for two we have no rate. We found no measured barrier for a known vacancy, boundary or hole, so those are unchecked.", "known_errors": "The search can miss a lower path or minimum. Eight random cases were searched again, harder and from another seed: seven gave the same within 2 meV, and one a top 16% higher. In cells 1.8 times as large, three cases on graphene and h-BN had tops and wells within 7%. The other functionals are at the main one's lattice constant, so part of their spread is strain. In graphene and h-BN, RPBE gains about 0.8 eV for each Å by which the sheet's bonds lengthen in all, which can be most of a low barrier, and rev-vdW-DF2 a third of that. On the chalcogenides that turns the relaxations' noise into up to 0.01 eV, or all of helium's well. ", "definitions": "Energies count from the free, relaxed gas and the empty sheet, unless they say otherwise. The path runs from above the sheet to below it. A height is that of the gas's centre of mass over the sheet's middle plane, as that lies about the opening. A well is a minimum in which the gas is whole, and none of its atoms lies within 1.2 times their covalent radii's sum of one of the sheet's. A minimum that fails that test counts as bonded, but for a noble gas's. The energy that is simply called the well's is that of the lowest before the path's first hump, or where the faces are alike, of any deeper one after its last, whose mirror image would come first. One within the opening is any between the first and last humps, and can lie outside the sheet. The contacts are the shortest, and the tightest for the atoms' covalent radii, and needn't be whole shells. An element's widening is the mean move, away from the gas and within the sheet's plane, of its atom that is nearest to the gas and any up to 0.3 Å further.", "empty_sheet": {"cell": "Mo27S52", "lattice_constant_A": 3.176, "faces_are_alike": false, "widest_straight_channel_radius_to_the_nuclei_A": 1.65, "cell_moment_muB": 0, "gap_between_the_cells_levels_at_Γ_eV": {"r²SCAN+rVV10": 1.05, "HSE06+D3(BJ)": 1.47}, "about": "It was relaxed from the lowest form that an earlier search, in our DFT code, had found from starts near the plain cut. One whose atoms have hopped to other sites could be lower.", "largest_move_as_the_opening_relaxed_A": 0.29}, "free_gas": {"moment_muB": 0}, "energies": {"top_over_the_free_gas_eV": {"r²SCAN+rVV10": 5.02, "HSE06+D3(BJ)": 4.89, "rev-vdW-DF2": 5.04, "RPBE+D3(0)": 5.22}, "top_over_the_well_eV": {"r²SCAN+rVV10": 5.03, "HSE06+D3(BJ)": 4.92, "rev-vdW-DF2": 5.06, "RPBE+D3(0)": 5.25}}, "the_gas's_vibrations_per_cm": {"about": "Harmonic, with the sheet held still, and negative where imaginary. Those under about 100 are within the noise.", "at_the_top": [831, 990], "along_the_path": -227}, "what_zero_point_energy_would_add_to_the_top_eV": 0.113, "rates": {"about": "Passages a second through one opening, from the gas at 1 bar, by harmonic transition-state theory with no tunnelling: the prefactor times exp(−top/kT). The prefactor has the ideal gas's free energy, and its vibrations and zero-point energy, free and at the top, with the sheet held still and soft or imaginary modes taken as at least 50 cm⁻¹. It counts one saddle, however many alike there are, and assumes that the opening is empty, so it's rough, by a factor of ten or more. A method whose rate would exceed that at which the gas arrives at the channel is left out.", "at_25_C": {"the_gas's_entropy_J_per_mol_K": 126, "log10_of_arrivals_per_s": 8.8, "log10_of_the_prefactor_per_s": 5.4, "log10_of_the_rate_per_s": {"r²SCAN+rVV10": -79.5, "HSE06+D3(BJ)": -77.3, "rev-vdW-DF2": -79.8, "RPBE+D3(0)": -82.8}, "spread_in_decades": 5.6}, "at_400_C": {"the_gas's_entropy_J_per_mol_K": 143, "log10_of_arrivals_per_s": 8.6, "log10_of_the_prefactor_per_s": 6.1, "log10_of_the_rate_per_s": {"r²SCAN+rVV10": -31.5, "HSE06+D3(BJ)": -30.6, "rev-vdW-DF2": -31.7, "RPBE+D3(0)": -33.0}, "spread_in_decades": 2.5}}, "well_before_the_top": {"height_A": 4.17, "from_the_axis_A": 0.34, "closest_contacts_A": ["He to S 3.54", "He to S 3.63", "He to Mo 4.31"], "bader_charge_e": -0.01, "largest_move_of_a_sheet_atom_A": 0.0, "cell_moment_muB": 0, "gap_between_the_cells_levels_at_Γ_eV": {"r²SCAN+rVV10": 1.04, "HSE06+D3(BJ)": 1.47}}, "top_of_the_path": {"height_A": -0.88, "from_the_axis_A": 0.64, "closest_contacts_A": ["He to Mo 1.74"], "bader_charge_e": -0.1, "widening_A": {"Mo": 0.12}, "largest_move_of_a_sheet_atom_A": 0.29, "cell_moment_muB": 0, "largest_opposed_moments_in_the_atoms'_spheres_muB": {"r²SCAN+rVV10": [0.68, -0.68], "HSE06+D3(BJ)": [0.8, -0.8], "rev-vdW-DF2": [0.34, -0.34], "RPBE+D3(0)": [0.47, -0.47]}, "gap_between_the_cells_levels_at_Γ_eV": {"r²SCAN+rVV10": 0.77, "HSE06+D3(BJ)": 1.32}, "energy_of_deforming_the_sheet_alone_eV": 1.21}, "path": {"about": "In r²SCAN+rVV10 on the quicker settings and the coarser mesh, with the smearing's entropy. Here energies count from the first image, in which the gas is already near the sheet, at about -0.01 eV from the free gas. The images include the saddles that were climbed. The others are only roughly relaxed, on springs, and can lie a few per cent over those. Of two humps that mirror each other only one was climbed. ", "images_height_A": [4.62, 4.08, 3.55, 3.03, 2.49, 1.96, 1.46, 1.02, 0.52, 0.0, -0.48, -0.88, -1.49, -1.98, -2.51, -3.04, -3.56, -4.04, -4.58], "images_eV": [0.0, 0.0, 0.01, 0.08, 0.27, 0.55, 1.16, 2.44, 3.37, 4.18, 4.88, 5.02, 4.05, 2.6, 1.25, 0.47, 0.14, 0.03, 0.0], "saddles": [{"height_A": -0.88, "eV": 5.02}], "other_paths_tops_eV": [5.16]}, "structures": {"about": "Cartesian positions in Å, from r²SCAN+rVV10, of the guest and then of 24 of the sheet's atoms about its way.", "cell": [[14.29, 8.25, 0.0], [-14.29, 8.25, 0.0], [0.0, 0.0, 17.0]], "empty": ["Mo 2.29 -0.49 -0.14", "S 3.83 -1.37 1.50", "S 3.97 -1.36 -1.61", "S -3.85 1.39 1.54", "S -3.96 1.39 -1.58", "Mo -0.71 -0.41 -0.17", "S 0.77 -1.40 -1.71", "Mo -2.32 2.27 -0.09", "S -0.83 1.37 -1.71", "S -2.33 4.05 1.52", "Mo 0.72 2.23 -0.14", "S 2.14 1.23 1.49", "S 2.38 1.37 -1.64", "S 0.73 4.00 1.50", "S 0.81 4.12 -1.61", "Mo 3.91 2.26 0.03", "Mo -2.32 -3.16 -0.01", "S -0.73 -4.03 1.54", "S -0.78 -4.13 -1.58", "Mo 0.81 -3.15 -0.09", "S 2.34 -4.04 1.52", "Mo -3.90 -0.43 -0.01", "S -2.17 -1.25 1.49", "S -2.34 -1.35 -1.62"], "well_before_the_top": ["He -0.13 0.32 4.04", "Mo 2.29 -0.49 -0.14", "S 3.83 -1.37 1.50", "S 3.97 -1.36 -1.61", "S -3.85 1.39 1.54", "S -3.97 1.39 -1.58", "Mo -0.71 -0.41 -0.17", "S 0.77 -1.40 -1.71", "Mo -2.32 2.27 -0.09", "S -0.83 1.37 -1.71", "S -2.33 4.05 1.52", "Mo 0.72 2.23 -0.14", "S 2.14 1.23 1.49", "S 2.38 1.37 -1.64", "S 0.73 4.00 1.50", "S 0.81 4.12 -1.61", "Mo 3.91 2.26 0.03", "Mo -2.32 -3.16 -0.01", "S -0.73 -4.03 1.54", "S -0.78 -4.13 -1.58", "Mo 0.81 -3.15 -0.09", "S 2.34 -4.04 1.52", "Mo -3.90 -0.43 -0.01", "S -2.17 -1.25 1.49", "S -2.34 -1.35 -1.62"], "top_of_the_path": ["He 0.55 0.32 -1.13", "Mo 2.43 -0.61 -0.20", "S 3.86 -1.39 1.51", "S 4.07 -1.43 -1.65", "S -3.85 1.36 1.53", "S -4.02 1.43 -1.60", "Mo -0.82 -0.47 -0.41", "S 0.86 -1.65 -1.83", "Mo -2.39 2.33 -0.10", "S -1.00 1.57 -1.83", "S -2.34 4.07 1.55", "Mo 0.69 2.40 -0.20", "S 2.12 1.22 1.36", "S 2.43 1.40 -1.68", "S 0.72 4.04 1.51", "S 0.79 4.24 -1.65", "Mo 3.92 2.26 0.00", "Mo -2.32 -3.15 -0.07", "S -0.74 -4.01 1.53", "S -0.77 -4.20 -1.60", "Mo 0.82 -3.24 -0.10", "S 2.35 -4.06 1.55", "Mo -3.89 -0.43 -0.07", "S -2.12 -1.22 1.39", "S -2.43 -1.40 -1.79"]}, "run_times": ["r²SCAN+rVV10 relaxations of the perfect sheet's unit in VASP, at eight lattice constants (3 atoms): 1,317 s on 8 vCPUs (AMD EPYC).", "r²SCAN+rVV10 relaxation in VASP, with any trials of other spin states, 5 runs (79 to 80 atoms): 598 to 1,024 s each on 32 vCPUs (AMD EPYC).", "a search for resting places and paths, by the learned potential PET-MAD-S 1.6 (80 atoms): 707 s on 8 vCPUs (AMD EPYC).", "r²SCAN+rVV10 relaxation of one image across its path, in VASP, 39 runs (80 atoms): 451 to 1,562 s each on 16 vCPUs (AMD EPYC, Intel Xeon).", "r²SCAN+rVV10 search for a saddle in VASP, with the guest's vibrations and any trials of other spin states there, 2 runs (80 atoms): 3,100 to 3,531 s each on 32 vCPUs (AMD EPYC).", "single points in VASP, with any trials of other spin states, by r²SCAN+rVV10, rev-vdW-DF2, RPBE+D3(0), 3 runs (79 to 80 atoms): 4,325 to 10,927 s each on 16 vCPUs (AMD EPYC, Intel Xeon).", "single points in VASP, with any trials of other spin states, by r²SCAN+rVV10, HSE06+D3(BJ), 3 runs (79 to 80 atoms): 2,679 to 19,047 s each on 32 vCPUs (AMD EPYC, Intel Xeon).", "single points in VASP, with any trials of other spin states, by r²SCAN+rVV10, HSE06+D3(BJ), 3 runs (1 atoms): 139 to 163 s each on 8 vCPUs (AMD EPYC).", "single points in VASP, with any trials of other spin states, by r²SCAN+rVV10 (79 atoms): 2,706 s on 16 vCPUs (Intel Xeon).", "single points in VASP, with any trials of other spin states, by r²SCAN+rVV10, rev-vdW-DF2, RPBE+D3(0) (1 atoms): 272 s on 8 vCPUs (AMD EPYC).", "single points in VASP, with any trials of other spin states, by r²SCAN+rVV10 (1 atoms): 49 s on 8 vCPUs (AMD EPYC)."]}